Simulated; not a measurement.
{"step": "Si–H → bare Si + H in a nearby bond, in a cell of charge +1", "site": "a dangling bond on Si, backed by two Si and one O", "place": "0.7 Å into the Si from interface 2, Si(001) under SiO₂", "stack": "SiO₂ on Si(001) (model 3)", "series": ["H that leaves one passivated site, to end in a nearby bond (at H111, a dangling bond on Si, backed by two Si and one O) in a stack of SiO₂ on Si(001) (model 3), by the charge", "the step X–H → bare X + H in a nearby bond, in a cell of charge +1 (X is the site's own atom), at the dangling bonds in a stack of SiO₂ on Si(001) (model 3)", "X–H → bare X + H in a nearby bond, in a cell of charge +1 (X is the site's own atom), at the dangling bond that H111 leaves in a stack of SiO₂ on Si(001) (model 3), and in stacks of the same bonding, by the channel's share of Ge"], "model": "The clean cell has 208 atoms and is 10.9 × 10.9 Å in the plane. It repeats 18 Å of Si and 12 Å of amorphous SiO₂, with no vacuum. In the plane the Si has r²SCAN's lattice constant (a = 5.444 Å). The film is one small, fully bonded network of about 2.2 g/cm³, which stands in for the glass. The channel's atoms with one, two and three bonds to O number 2, 5 and 2 at interface 1, and 2, 5 and 0 at interface 2. The cell is one of 48 networks that were annealed by switching bonds under a model of springs, with six H atoms on chosen sorts of site. The learned potential PET-MAD relaxed the lowest, and r²SCAN chose among eight for a low energy, a clean gap, a small field in the channel and a usual density. The cell was aged until 47 anneals and pushes with PET-MAD proposed nothing that r²SCAN put 0.01 eV lower. r²SCAN then relaxed its atoms and its period. A real interface has many local structures, and this is only one. The disorder of so small a cell leaves a built-in field of about 0.5 V/nm in the film, in HSE06, which shifts its levels with depth.", "method": "Plane-wave PAW DFT in our DFT code, with waves that fade out about a cutoff of 510 eV and end at 561, the one k-point (¼, ¼, ¼) and 0.01 eV of Gaussian smearing. A model of springs sketched routes for this step, with its possible partners and the sides from which they meet. A learned potential followed those, and proposed 4 routes. The meta-GGA r²SCAN took a single point at each one's top, and relaxed the ends of each, with all atoms free in a fixed lattice. It ran a climbing-image nudged elastic band of five inner images on 3 of them, and the one with about the lowest top is given, with a preference for the named bonds and for low ends. The screened hybrid HSE06 then relaxed that route's ends and band again. The values in the double range-separated hybrid HISS are single points on HSE06's structures. A charge's periodic images are removed by this study's own solution of Komsa and Pasquarello's model for layered dielectrics. A band edge is the bulk's in the same functional, lined up by the potential in its layer. Every functional's start, top and end were solved with a search for lower electronic states. This is one step at one site of one model, and another mechanism can be lower. The energies have no vibrations, tunnelling or temperature.", "known_errors": "Against 10 measured activation energies of H₂'s reaction with dangling bonds and of the H's loss, with zero-point terms, HSE06 was 0.35 eV off on average (16% of their size). That missed our marks, but beat predicting no change between like cases. The others' mean misses were: HISS 0.36 eV (17%), r²SCAN 0.39 eV (18%). At the Si and Ge of a channel, its barriers counted from H₂ in the gas were on average 0.33 eV too low (21%), and its energies to free an H atom 0.48 eV too high (18%). Some of the measured barriers count from H₂ dissolved in the oxide, which could move that first error by 0.1 eV (6%) either way. Those are all in Si, SiGe, SiC or SiO₂, and no other material's, passivant's or step's energy was checked. This stack's HSE06 barrier for holes from Si into amorphous SiO₂, as a mean over its interfaces, is 0.69 eV (15%) under the median of 4 laboratories' measurements. This stack's HSE06 barrier for electrons from the valence edge of Si into amorphous SiO₂, as a mean over its interfaces, is 0.55 eV (13%) under the median of 2 laboratories' measurements. In 162 cases drawn at random, a wider search from another seed found a top over 0.1 eV lower in r²SCAN for 11, by up to 1.05 eV (65% of its barrier). In 124 cases, VASP's r²SCAN barrier on the same structures differed by 0.01 eV on average (0.9%).", "notes": ["In HSE06, HISS and r²SCAN the start has a hole in the stack's own bands, or on atoms further from the site. Its energy then may depend on this thin cell, so no barrier or reaction energy uses it."], "conventions": "The reaction energy is the end's less the start's. Each is this route's own local minimum, with the reactants or the products side by side, and their lowest form can lie well under it. Atoms keep their numbers in the clean stack, but for added ones and the site's own H, which follow those, and z runs across the layers. Each near atom is given in one periodic image, so a bond may cross the cell's edge. An IAO charge is an atom's charge in our DFT code's intrinsic atomic orbitals. This thin cell's gap is wider than the bulk's, so it can hold a carrier on atoms that it would leave in a thick layer.", "bonds_in_HSE06": {"broken": ["Si1–H209", "Si4–Si10"], "formed": ["Si4–H209", "Si10–H209"]}, "reverse_barrier_eV": {"HSE06": 0.73, "HISS": 0.86, "r²SCAN": 0.71}, "eV over the neutral passivated site alone and a hole at the valence edge of Si": {"top": {"HSE06": 2.34, "HISS": 2.36, "r²SCAN": 2.46}, "end": {"HSE06": 1.61, "HISS": 1.5, "r²SCAN": 1.76}}, "paths": {"HSE06": {"distance_along_it_angstrom": [0.0, 1.09, 1.98, 2.68, 3.65, 4.55, 5.14], "uncorrected_energy_eV": [0.0, 0.28, 1.25, 1.47, 2.09, 1.43, 1.35], "lengths_angstrom": {"Si1–H209": [1.46, 1.44, 1.49, 1.6, 2.0, 2.76, 3.08], "Si4–Si10": [2.37, 2.37, 2.38, 2.37, 2.54, 3.05, 3.15], "Si4–H209": [4.42, 3.81, 3.11, 2.87, 2.04, 1.61, 1.61], "Si10–H209": [3.29, 2.82, 2.06, 1.65, 1.54, 1.59, 1.59]}}, "r²SCAN": {"distance_along_it_angstrom": [0.0, 0.93, 1.87, 2.7, 3.63, 4.45, 5.16], "uncorrected_energy_eV": [0.0, 0.19, 1.13, 1.61, 2.21, 1.62, 1.49], "lengths_angstrom": {"Si1–H209": [1.46, 1.45, 1.47, 1.59, 2.0, 2.7, 3.08], "Si4–Si10": [2.37, 2.37, 2.39, 2.37, 2.55, 3.01, 3.16], "Si4–H209": [4.44, 3.89, 3.13, 2.84, 2.04, 1.62, 1.61], "Si10–H209": [3.31, 2.97, 2.17, 1.67, 1.55, 1.59, 1.59]}}}, "hydrogen's_vibrations_in_r²SCAN": {"moving_atoms_with_all_others_held": ["H209"], "harmonic_modes_per_cm": {"start": [643, 777, 2315], "top": ["687i", 658, 1873], "end": [560, 692, 2003]}, "zero_point_energy_to_add_eV": {"barrier": {"H": -0.075, "D": -0.053}, "reverse_barrier": {"H": -0.045, "D": -0.032}, "reaction_energy": {"H": -0.03, "D": -0.021}}}, "rates": {"about": "Estimates as (kT/h) exp(−barrier/kT), with any zero-point term above, and with no entropy or tunnelling. They are for atoms that already lie as at that end, so the supply of a reactant isn't in them. A barrier under 0.15 eV has none, nor has a path with no top between its ends, or an end that is held or that lies over a dip. The isotope ratio is from the harmonic partition functions of the modes above. An error of 0.1 eV is a factor of 18 at 125 °C, and of 6 at 400 °C.", "reverse at 125 °C": {"log10_per_second": {"HSE06": 4.2, "HISS": 2.6, "r²SCAN": 4.5}, "spread_in_decades": 1.9, "rate_over_that_with_D_for_every_moving_H": 1.7}, "reverse at 400 °C": {"log10_per_second": {"HSE06": 8.0, "HISS": 7.0, "r²SCAN": 8.2}, "spread_in_decades": 1.2, "rate_over_that_with_D_for_every_moving_H": 1.5}}, "electrons_in_HSE06": {"gap of Si, eV": 1.13, "start": {"iao_charges": {"H209": -0.11, "Si1": 0.71, "Si4": 1.1, "Si10": -0.14}, "hirshfeld_spins": {"Si25": 0.02, "Si22": 0.02, "Si5": 0.02, "Si8": 0.02}}, "top": {"iao_charges": {"H209": 0.04, "Si1": 0.62, "Si4": 1.16, "Si10": -0.03}, "hirshfeld_spins": {"Si1": 0.53, "Si9": 0.09}, "localised orbitals over the valence edge of Si": [{"eV": -0.63, "spin": "up", "filling": 1.0, "largest_shares": {"Si1": 0.3, "Si9": 0.08, "Si10": 0.05, "O154": 0.05}}, {"eV": 0.8, "spin": "up", "filling": 0.0, "largest_shares": {"Si1": 0.09, "Si4": 0.09, "H209": 0.08, "Si10": 0.07}}]}, "end": {"iao_charges": {"H209": -0.18, "Si1": 0.58, "Si4": 1.31, "Si10": 0.16}, "hirshfeld_spins": {"Si1": 0.51, "Si10": 0.09}, "localised orbitals over the valence edge of Si": [{"eV": -0.57, "spin": "up", "filling": 1.0, "largest_shares": {"Si1": 0.33, "Si10": 0.07, "Si9": 0.07, "O154": 0.05}}, {"eV": 0.97, "spin": "down", "filling": 0.0, "largest_shares": {"Si1": 0.17, "Si10": 0.13, "Si9": 0.05, "H209": 0.04}}]}}, "ends_in_HSE06": {"start": [{"atom": "H209", "bonds_angstrom": {"Si1": 1.461}}, {"atom": "Si1", "bonds_angstrom": {"H209": 1.461, "O154": 1.634, "Si9": 2.34, "Si10": 2.354}, "bond_angles_degrees": [104.8, 105.9, 106.7, 107.8, 115.0, 117.0]}, {"atom": "Si4", "bonds_angstrom": {"O161": 1.632, "O205": 1.649, "Si10": 2.372, "Si15": 2.384}, "bond_angles_degrees": [107.3, 107.8, 108.7, 109.8, 110.3, 112.6]}, {"atom": "Si10", "bonds_angstrom": {"Si1": 2.354, "Si19": 2.361, "Si18": 2.369, "Si4": 2.372}, "bond_angles_degrees": [102.4, 103.7, 110.0, 110.9, 113.0, 115.7]}], "end": [{"atom": "H209", "bonds_angstrom": {"Si10": 1.588, "Si4": 1.61}, "bond_angles_degrees": [160.7]}, {"atom": "Si1", "bonds_angstrom": {"O154": 1.627, "Si10": 2.315, "Si9": 2.327}, "bond_angles_degrees": [100.1, 110.4, 119.1]}, {"atom": "Si4", "bonds_angstrom": {"O161": 1.602, "O205": 1.61, "H209": 1.61, "Si15": 2.342}, "bond_angles_degrees": [96.2, 98.6, 104.2, 113.9, 117.0, 121.0]}, {"atom": "Si10", "bonds_angstrom": {"H209": 1.588, "Si1": 2.315, "Si19": 2.336, "Si18": 2.342}, "bond_angles_degrees": [100.1, 102.6, 102.9, 113.2, 116.2, 118.3]}]}, "near_atoms_in_HSE06_angstrom": {"start": {"H209": [-0.99, 2.19, -0.93], "Si10": [-0.01, 0.01, 1.33], "Si1": [-1.54, 1.26, 0.05], "Si4": [1.11, -1.59, -0.02], "O161": [1.74, -0.88, -1.34], "O154": [-2.43, 0.16, -0.78], "O205": [-0.01, -2.71, -0.48], "O187": [1.03, 2.95, -1.07], "Si18": [1.39, 1.37, 2.67], "Si19": [-1.38, -1.34, 2.69], "Si120": [2.79, 0.05, -2.17], "Si129": [-3.23, -0.3, -2.1], "Si133": [1.2, 2.64, -2.65], "Si3": [-1.17, -3.81, -0.05], "O155": [3.85, 0.74, -1.17], "O178": [-0.24, 2.44, -3.34], "Si9": [-2.77, 2.6, 1.52], "Si15": [2.75, -2.7, 1.3], "Si2": [1.57, 4.1, -0.03], "Si26": [0.03, 2.72, 4.05], "O189": [-3.91, 1.01, -2.8], "Si25": [-2.69, -0.06, 4.17], "Si20": [1.39, -4.14, 2.61], "O156": [-3.35, 4.28, -1.03], "Si142": [-1.34, 3.39, -4.06], "Si6": [-4.28, 3.76, 0.19], "H110": [4.34, -3.78, -1.3], "O207": [-1.74, 4.59, -3.06]}, "top, those over 0.1 Å from the start": {"H209": [0.0, 0.0, 0.0], "Si10": [0.01, -0.03, 1.54], "Si1": [-1.46, 1.36, 0.07], "Si4": [1.16, -1.68, -0.01], "O154": [-2.26, 0.34, -0.9], "O187": [0.87, 2.96, -1.03], "Si19": [-1.44, -1.44, 2.75], "Si129": [-3.17, -0.22, -2.13], "Si133": [1.09, 2.63, -2.61], "O178": [-0.35, 2.44, -3.29], "O207": [-1.79, 4.64, -3.14]}, "end, those over 0.1 Å from the start": {"H209": [0.76, -0.67, 0.69], "Si10": [-0.19, 0.21, 1.62], "Si1": [-1.46, 1.38, 0.08], "Si4": [1.3, -1.9, -0.2], "O161": [1.79, -1.01, -1.44], "O154": [-2.18, 0.35, -0.96], "O187": [0.87, 2.95, -1.04], "Si18": [1.42, 1.45, 2.78], "Si19": [-1.41, -1.4, 2.79], "Si129": [-3.14, -0.21, -2.14], "Si133": [1.1, 2.62, -2.62], "O178": [-0.34, 2.43, -3.31], "Si15": [2.83, -2.79, 1.34]}}, "other_routes_in_r²SCAN": ["Its top lies 0.04 eV over the given one's.", "Its top lies 0.04 eV over the given one's."], "run_times": ["r²SCAN relaxation in our DFT code (208 atoms): 37 s on 16 vCPUs (AMD EPYC).", "r²SCAN single point with a search for lower states in our DFT code, 4 runs (208 atoms): 67 to 289 s each on 16 vCPUs (AMD EPYC, Intel Xeon).", "sketches of the reaction's routes from a model of springs: 2 s on 2 vCPUs (AMD EPYC).", "searches for saddles and their ends with a learned potential, and not DFT (208 atoms): 28 s on one shared H100.", "r²SCAN single point in our DFT code, 4 runs (208 atoms): 74 to 107 s each on 16 vCPUs (AMD EPYC 9755, Intel Xeon 6975P-C).", "r²SCAN relaxation of a reaction's end in our DFT code, 8 runs (208 atoms): 81 to 216 s each on 16 vCPUs (AMD EPYC, Intel Xeon).", "r²SCAN elastic band in our DFT code, 3 runs (208 atoms): 1,296 to 1,958 s each on 16 vCPUs (AMD EPYC).", "HSE06 relaxation in our DFT code (208 atoms): 17 s on one H200.", "HSE06 single point with a search for lower states in our DFT code (208 atoms): 27 s on one H200.", "HSE06 relaxation of a reaction's end in our DFT code, 2 runs (208 atoms): 497 to 783 s each on 16 vCPUs (Intel Xeon).", "HSE06 elastic band in our DFT code (208 atoms): 159 s on one H100.", "HSE06 single point with a search for lower states in our DFT code, 2 runs (208 atoms): 1,217 to 1,851 s each on 16 vCPUs (AMD EPYC 9755, Intel Xeon).", "HSE06 single point with a search for lower states in our DFT code (208 atoms): 30 s on one H100.", "HISS single point with a search for lower states in our DFT code, 2 runs (208 atoms): 901 to 1,399 s each on 16 vCPUs (AMD EPYC, AMD EPYC 9755).", "HISS single point with a search for lower states in our DFT code (208 atoms): 50 s on one H200.", "HISS single point with a search for lower states in our DFT code (208 atoms): 41 s on one H100.", "r²SCAN displacements of hydrogen in our DFT code, 3 runs (208 atoms): 333 to 432 s each on 16 vCPUs (Intel Xeon)."]}